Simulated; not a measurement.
{"film": "amorphous In–Ga–Zn oxide (In:Ga:Zn = 1:3:2)", "defect": "one H in an oxygen vacancy", "method": "Plane-wave PAW DFT in our DFT code, at the one k-point (¼, ¼, ¼) and at the film's own fixed lattice. r²SCAN found the structures, with the middle of a smooth cutoff at 330 eV in the searches and then at 540 eV. HSE06, DD-PBE0 and HISS are single points at those structures, at 510 eV. DD-PBE0 has 1/ε∞ = 0.294 of exact exchange, by the film's calculated ε∞, and HISS is a double range-separated hybrid. An even number of electrons was relaxed without spin, and then tested for a lower magnetic state in r²SCAN, but in the hybrids only at saddles with a narrow gap. \"HSE06, relaxed\" is no single point, but has each structure converged again in HSE06. At each charge DFT relaxed starting structures about the site, and for a full shell that stayed there a learned potential proposed more. The lowest form at the site was taken, which needn't be the lowest in the cell. Where hops were searched, it then settled, step by step, into any lower minimum that it reaches with its electrons kept, either over less than 0.2 eV or, if that minimum is no hop away, by a way no higher than its lowest hop. Values are for the settled form unless they say otherwise. Only forms with the H on metal were searched, and a hydroxyl beside trapped electrons may lie lower. Further electrons count as the defect's if a metal within 4.2 Å of the H has a good share of them, so their trap may be a new bond beside it. Some starts at −1 moved metals or an O by 1 to 3 Å to make room for one, and how fast such a form arises is unknown. The learned potential followed up only the first round of those starts, and only where that gave a new or lower form. A formation energy has the Fermi level at the conduction edge, counts O from ½O₂ and H from ½H₂ at rest, and has Kumagai and Oba's correction for a charge's images. A level (q/q′) is the Fermi level at which those charges tie. Levels are counted from the same method's conduction edge in the perfect cell, with its atoms at rest, so a negative one is in the gap and a positive one in the band. A hop moves an O or H by over 1.5 Å to another site, or changes what an H is bonded to. It keeps any trapped electrons at every minimum and saddle on its way, and in r²SCAN has a barrier back of at least 0.15 eV. Its barrier is r²SCAN's highest saddle over the start, with no zero-point energy or correction for images. Where it has several, those within 0.1 eV of that one were tested too, and some lower ones, as where its prefactor is large. Its rate adds the waiting time over any of them that lengthens the wait by a quarter or more in some method. An untested one may still be the slowest. A rate is along that one way, and counts no time in any minimum but the start. A hop's end may fall further. A single hop may be undone, so these aren't the activation energies of diffusion. Rates are from harmonic transition-state theory with quantum modes and no thermal expansion, times Skodje and Truhlar's tunnelling factor for a parabolic barrier. A prefactor is one saddle's rate divided by exp(−barrier/kT), so it includes the zero-point energy, which the barrier leaves out. Every method's rate has r²SCAN's prefactor, in which any other mode within 15 cm⁻¹ of zero counts as 15. A site that has no such form, as one that traps nothing, has no value. A hop is a site's lowest of its sort in r²SCAN, even where the defect would sooner ionise. A site has no value where none of that sort was converged, and may have none where its search suggests a lower one, so those that have one needn't be typical. Nor has it one in a method in which the hop is shallow, with a filled level at its start or a counted saddle over the conduction edge or within 0.3 eV of it. Two sites of a cell that give the same values, as where they lead to one form, count once. Each quantity is over the sites that have it in all the methods shown, and a method that lacks over a fifth of its sites isn't shown. Sites are grouped by the metals about the vacant site, the hydroxyl's O or the hydride, and for a level about the O that was taken out.", "film's_making": "The film is modelled by 8 cubic, periodic and stoichiometric cells of 168 atoms, with no surface and no hydrogen of their own. A learned potential cooled each from a melt, at 10 K/ps from 1,900 to 700 K, at no pressure. r²SCAN relaxed the cells to zero pressure, though a cube keeps a shear stress of about 1 GPa, and aged them: it put a vacancy (neutral, and +2) or a proton at each O, or a hydride beside each metal atom, relaxed, undid that and relaxed again, and kept any form that was over 0.04 eV lower with no O–O or metal–metal bond. A wider search can still find lower ones. A sputtered or ALD film isn't made so, and its structure may differ.", "known_errors": {"levels": "At 34 sites r²SCAN's search was repeated with twice the effort and another seed. Of their 60 forms, 49 kept their energy within 0.05 eV. Seven came out lower, by up to 0.4 eV (about 30% of r²SCAN's gap), and four higher, by up to 0.75. Forms in five compositions were relaxed again in cells eight times as large, in r²SCAN at the lower cutoff and with no new search. Some bare vacancies then gave their electrons to the band, and fell by 0.4 to 1.5 eV (30% of r²SCAN's gap or more), so the small cell can hold forms that a film wouldn't. They were all three neutral ones whose filled level lay within 0.3 eV of the conduction edge, three of 13 from there to 0.7, and seven of nine at +1 within 0.6, but none of 13 deeper forms. With electrons kept at the defect, 39 levels moved by 0.05 eV (root mean square; 4% of that gap), and 81 formation energies by 0.06, but 20 others, in which more than five atoms move over 0.5 Å, by 0.18 (15%). At the same structures, 16 r²SCAN levels differed in VASP by 0.04 eV, and 40 formation energies by 0.07 (root mean squares; 3 and 5% of the gap). From each method's conduction edge, 29 levels lay on average 0.57 eV higher in r²SCAN than in the RPA with G₀W₀'s edge, and 0.40 higher in HSE06 (19 and 14% of G₀W₀'s gap). DD-PBE0's and HISS's differed from the RPA's by 2 and 5% of it (root mean squares), though their gaps are 17% wider. Those tests were made before starts that rearrange the film were added at −1. With about twice the starts, that form's energy then stayed within 0.05 eV at 11 of 16 sites, fell at two, by up to 0.7 eV (about half of r²SCAN's gap), and rose at three, by up to 0.5. In cells eight times as large, 20 forms with two electrons trapped beside one H were relaxed again too. Five of the nine whose filled level lay over r²SCAN's conduction edge or within 0.3 eV of it gave them to the band, but none of 11 deeper ones. With their electrons kept, their levels moved by 0.05 eV (root mean square; 3% of r²SCAN's gap). ", "hops": "At 34 sites r²SCAN's search was repeated with twice the effort and another seed. Of their 50 lowest barriers, 37 stayed within 0.05 eV. The rest moved by a median of 24%, and three several-fold, mostly as the defect began in another form. At the full cutoff and with opposite finite differences, 12 hops' r²SCAN prefactors moved by 0.08 of a decade (root mean square; 20%), but the harmonic approximation itself wasn't tested. Converged again in cells eight times as large, in r²SCAN at the lower cutoff, 61 barriers moved by 0.10 eV (root mean square; 12% of their mean), and most where the defect rearranges the film widely. Nine more had saddles whose filled level lay over r²SCAN's conduction edge or within 0.3 eV of it, and at least four of those ionised. Even with their electrons kept at the defect, the nine fell by 25% on average (17% in HSE06 at those structures), and two by over 75%. At the same structures, 31 r²SCAN barriers differed in VASP by 0.05 eV (root mean square; 6%). Against the RPA at the same structures, 36 barriers of defects with H were on average 12% lower in r²SCAN, and 7 to 8% in HSE06 and DD-PBE0, while HISS's scattered by 12%. For 24 of bare vacancies, the root mean square difference was 5% in HSE06 and DD-PBE0, 10% in r²SCAN and 14% in HISS."}, "lab_check": {"levels": "We found no measured thermodynamic level or formation energy of this defect in an amorphous film, so those and their trends with composition are unchecked. In crystalline ZnO, r²SCAN makes H on an O site a shallow donor, as is observed. Five of hydrogen's harmonic wavenumbers in crystalline ZnO and In₂O₃ were 5.3% from measured ones in r²SCAN (root mean square, with the stretches' anharmonicity taken out), which just misses our bar of 5%. This defect's two were 8% low and 5% high. HSE06's gap of amorphous InGaZnO₄ is 21% under measured ones, and DD-PBE0's and HISS's are 8 to 9% over.", "hops": "We found no measured barrier or rate that is known to be this defect's, so these values are unchecked. Models of films' anneals and transistors' drift that were built on like calculations have missed their tests against measurements."}, "density_g/cm³": 5.48, "sites": "24 in 8 cells, each chosen at random, apart from its cell's others", "the level (+1/−1) from the conduction edge, in eV": {"sites": 23, "note": "At 1 of the film's sites the form at charge −1 lies over 1 eV above another trap that its search found, and such sites raise the mean. At 4 of those 23 sites it rests on a form that is shallow in r²SCAN, with a filled level over the conduction edge or within 0.3 eV of it, and half or more of such forms ionised in a larger cell."}, "the level (+1/−1) from the conduction edge once each charge has made the most downhill of its lowest few hops, if any, in eV": {"sites": 23, "note": "At 1 of the film's sites the form at charge −1 lies over 1 eV above another trap that its search found, and such sites raise the mean. At 4 of those 23 sites it rests on a form that is shallow in r²SCAN, with a filled level over the conduction edge or within 0.3 eV of it, and half or more of such forms ionised in a larger cell."}, "the formation energy at charge +1, in eV": {"sites": 24}, "the formation energy at charge −1, in eV": {"sites": 23, "note": "At 1 of the film's sites the form at charge −1 lies over 1 eV above another trap that its search found, and such sites raise the mean. At 4 of those 23 sites it rests on a form that is shallow in r²SCAN, with a filled level over the conduction edge or within 0.3 eV of it, and half or more of such forms ionised in a larger cell."}, "the trapped electrons' Kohn–Sham level, where it's the highest filled one, at charge −1, from the conduction edge, in eV": {"sites": 22, "note": "It leaves out any site whose level is buried in the valence band in one of these methods, and so may be too shallow. At 4 of those 22 sites it rests on a form that is shallow in r²SCAN, with a filled level over the conduction edge or within 0.3 eV of it, and half or more of such forms ionised in a larger cell."}, "the energy of filling the same site's vacancy from H₂, from charge 0 to +1, for each H and with electrons at the conduction edge, in eV": {"sites": 21}, "the energy of filling the same site's vacancy from H₂, from charge +2 to +1, for each H and with electrons at the conduction edge, in eV": {"sites": 21}, "log10 of the rate per second of the lowest hop found at charge +1 (H moves among the metals), at 100 °C": {"sites": 17}, "log10 of the rate per second of the lowest hop found at charge +1 (H moves among the metals), at 250 °C": {"sites": 17}, "log10 of the rate per second of the lowest hop found at charge +1 (H moves among the metals), at 400 °C": {"sites": 17}, "log10 of the rate per second of the lowest hop found at charge +1 (from H on metal to a hydroxyl), at 100 °C": {"sites": 22}, "log10 of the rate per second of the lowest hop found at charge +1 (from H on metal to a hydroxyl), at 250 °C": {"sites": 22}, "log10 of the rate per second of the lowest hop found at charge +1 (from H on metal to a hydroxyl), at 400 °C": {"sites": 22}}